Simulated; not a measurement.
{"step": "CO* → C* + O*", "covered_by": "CO*, 8 in the cell, or 8.5 a nm²", "face": "NiAl(110)", "about": "Part of a network of reactions for the thermal atomic layer deposition of NiAl on itself. The slab was cut from the crystal at rev-vdW-DF2's lattice (a = 2.881 Å), and is 6.2 Å thick, with its lowest 50% of atoms held and Al and Ni outermost. In rev-vdW-DF2 it had the lowest surface energy of 8 endings of 5 low-index faces that aren't polar, each in its smallest cell, at chemical potentials midway between those of the film's equilibria with its two neighbouring solids. In rev-vdW-DF2's tests of this slab with Cl, CO and an adatom, a finer k-mesh than the energies' moved an energy of adsorption by up to 0.02 eV (1.2%), a wider cell (where the site was the same) by 0.01 eV (1.1%), and more held layers by 0.04 eV (2.9%), where the percentages are of those energies' mean size.", "method": "Plane-wave PAW DFT in our DFT code. rev-vdW-DF2 made the structures and vibrations, from starts that learned potentials proposed, and r²SCAN+rVV10, optB88-vdW and RPBE are single points on those structures. optB88-vdW is close kin to rev-vdW-DF2, so their agreement shows little. RPBE has no dispersion, so it binds large fragments too weakly, to the slab and to each other. A star marks what is adsorbed. Energies are electronic, with no zero-point energy unless they say so. PET-MAD ran with D3 dispersion. The slab is Al32Ni32, with its lowest 32 atoms held, in a cell of 0.94 nm² by 22.5 Å, with a dipole correction. Its k-mesh is 2×2 shifted for structures and 3×3 for energies, which are extrapolated from a Gaussian smearing of 0.2 eV. Each energy had a search for lower electronic states. rev-vdW-DF2's also tested for a magnet, and the other methods have spin only where it found one. In a bond or a structure the slab's atoms are marked (s) and the layer's (l), and z is from the slab's highest atom under the layer alone. Atoms count as bonded within 1.22 times the sum of their covalent radii plus 0.1 Å, and hollows of different stacking aren't told apart. Wavenumbers are with the slab held still, so by the reduced mass the stretch of a bond to one of its atoms is too low, by up to about half where that atom is much the lighter. The layer is held still too, so the stretch of a heavy atom's bond to one of its light atoms can be several times too low. The layer's copies are spectators, and whatever the equation names is added to them. Every structure has that same count, which stay whole on the slab but are arranged anew, and its energy is taken against the layer alone, as its own search arranged it, which needn't be the lowest way. What is added can squeeze the spectators into the rest of a small cell, which can cost more than on a wide face at this coverage. Only a metal atom that is added, bare or in a complex, may bond to spectators, and not if one of its ligands is their like. Any other bond to one counts as another species, and so as another step. Whether such a layer would form, or last at a process's temperature, isn't tested here. Each reactant and product is at its lowest found, in a cell of its own with the whole layer.", "the_layer_alone_in_rev-vdW-DF2": {"copies_by_their_bonds": {"C to 1 Ni": 8}}, "search": "The learned potential PET-MAD began 18 scans and 40 guesses with the bonds half made, tried tops in 96 further arrangements of the spectators, and refined the lowest. DFT tried 2 of its lowest paths, and a lower one may exist. Moves between sites, of the spectators too, are taken to be faster than the step.", "known_errors": ["Against 15 barriers of small molecules on Ru, Rh, Ir and NiAl, derived from measurements (three are those of functionals that match molecular beams, one of them RPBE), the mean absolute error was 0.41 eV (46% of the mean size) in rev-vdW-DF2, 0.50 (55%) in r²SCAN+rVV10, 0.35 (39%) in optB88-vdW and 0.16 (18%) in RPBE. On average rev-vdW-DF2 put the 7 from the gas 0.56 eV (77%) too low, the 5 splittings on the surface 0.29 eV (31%) too low and the 3 recombinations 0.28 eV (22%) too high. In rev-vdW-DF2, 29 differences between them of over 0.2 eV (0.87 on average) were 58% off, and 86% had the right sign. So rev-vdW-DF2 missed our pass mark (0.2 eV and 25%, with differences under 50% off and 85% right in sign). RPBE met it. Trends between faces are barely tested. No measured case had a halogen, a precursor or a large ligand, or was on Mo or a silicide.", "That check is of clean faces. Among spectators only two values were checked, water's binding among O on Ru and CO's barrier to burning among O on Rh (with 0.44 of a layer, against the measured 0.5), and the mean absolute error was 0.18 eV (20% of the mean size) in rev-vdW-DF2, 0.33 (37%) in r²SCAN+rVV10, 0.18 (21%) in optB88-vdW and 0.27 (30%) in RPBE. These are too few for a pass.", "A lower arrangement may exist. A fragment that is no step's reactant has seldom had such a start.", "Of 161 random states and tops on covered faces, a search twice as long from another seed found one lower by over 0.1 eV for 29 (18%), by 1.12 eV at most, and only a higher one for 25. It found one for 1 of the 2 that had none.", "In 14 random cases with no spin in the narrower cells, VASP's r²SCAN+rVV10 gave the saddles' heights over their two ends within 0.008 eV of this program's on average (1.0% of their mean size), and 0.04 eV at worst."], "outcome": "The top is a saddle that was converged on DFT's forces, with a negative curvature along its mode. DFT relaxations from its two sides gave the structures before and after it. Those could stop at 0.05 eV/Å, so either may be a shelf and no true minimum. The saddle's mode hardly changes the reacting C–O distance, so it's mainly another motion, such as a turn, a slide or an approach to the slab.", "top_above_the_reactants_eV": {"covered": {"rev-vdW-DF2": 1.79, "r²SCAN+rVV10": 1.97, "optB88-vdW": 1.73, "RPBE": 2.08, "range": "0.35 eV, 18% of their mean size (0.24 eV without RPBE)"}, "clean": {"rev-vdW-DF2": 1.56, "r²SCAN+rVV10": 1.58, "optB88-vdW": 1.53, "RPBE": 2.04}}, "top_above_the_free_molecule_eV": {"covered": {"rev-vdW-DF2": 1.44, "r²SCAN+rVV10": 1.54, "optB88-vdW": 1.35, "RPBE": 2.36, "range": "1.01 eV, 60% of their mean size (0.19 eV without RPBE)", "signs": "agree"}, "clean": {"rev-vdW-DF2": 0.28, "r²SCAN+rVV10": 0.11, "optB88-vdW": 0.3, "RPBE": 1.12}}, "top_above_the_products_eV": {"covered": {"rev-vdW-DF2": 1.87, "r²SCAN+rVV10": 1.97, "optB88-vdW": 2.0, "RPBE": 1.91, "range": "0.13 eV, 7% of their mean size (0.13 eV without RPBE)"}, "clean": {"rev-vdW-DF2": 1.81, "r²SCAN+rVV10": 1.94, "optB88-vdW": 1.89, "RPBE": 1.78}}, "reaction_energy_eV": {"covered": {"rev-vdW-DF2": -0.08, "r²SCAN+rVV10": 0.0, "optB88-vdW": -0.26, "RPBE": 0.16, "range": "0.42 eV, 336% of their mean size (0.26 eV without RPBE)", "signs": "differ, but only by RPBE's"}, "clean": {"rev-vdW-DF2": -0.24, "r²SCAN+rVV10": -0.36, "optB88-vdW": -0.36, "RPBE": 0.26}}, "rise_of_the_top_from_the_clean_face_eV": {"rev-vdW-DF2": 1.16, "r²SCAN+rVV10": 1.43, "optB88-vdW": 1.05, "RPBE": 1.24, "range": "0.38 eV, 31% of their mean size (0.38 eV without RPBE)", "signs": "agree"}, "rates": {"about": "By transition-state theory, at kT/h over the highest in free energy of the top and the two sides, with no tunnelling, diffusion or count of equivalent paths. Where two fragments meet, a constant is per site, and is to be multiplied by both coverages. The adsorbate's atoms vibrate harmonically on a rigid slab, with imaginary modes and those under 50 cm⁻¹ raised to that, which understates the entropy of what is loosely bound. They leave out the layer's own vibrations and the entropy of its arrangements.", "°C": [200, 300, 400], "forward": {"rev-vdW-DF2_zero_point_change_to_the_top_eV": -0.04, "rev-vdW-DF2_prefactor_over_the_top_at_300_°C_per_s": "5.7e+11", "log10_rate_constant_per_s": {"rev-vdW-DF2": [-6.9, -3.6, -1.4], "r²SCAN+rVV10": [-8.7, -5.2, -2.7], "optB88-vdW": [-6.2, -3.1, -0.9], "RPBE": [-9.9, -6.1, -3.5], "range": [3.7, 3.0, 2.6], "range_without_RPBE": [2.5, 2.1, 1.8]}}, "backward": {"rev-vdW-DF2_zero_point_change_to_the_top_eV": -0.02, "rev-vdW-DF2_prefactor_over_the_top_at_300_°C_per_s": "7.5e+12", "log10_rate_constant_per_s": {"rev-vdW-DF2": [-6.8, -3.4, -0.9], "r²SCAN+rVV10": [-7.9, -4.2, -1.7], "optB88-vdW": [-8.2, -4.5, -1.9], "RPBE": [-7.3, -3.8, -1.3], "range": [1.4, 1.1, 1.0], "range_without_RPBE": [1.4, 1.1, 1.0]}}, "from_the_gas": {"about": "Of an ideal gas that is trapped at every collision, and then either leaves or takes this step, on 15 sites a nm². It assumes a free way to where the path begins, which may be a ready hole in the layer, so the real chance may be orders of magnitude lower.", "collisions_per_site_and_s_at_10_Pa": [15000.0, 14000.0, 13000.0], "log10_chance_per_collision_if_the_way_in_is_free": {"rev-vdW-DF2": [-19.6, -16.9, -14.9], "r²SCAN+rVV10": [-20.7, -17.8, -15.7], "optB88-vdW": [-18.7, -16.1, -14.2], "RPBE": [-29.4, -24.9, -21.8], "range": [10.7, 8.8, 7.6], "range_without_RPBE": [2.0, 1.7, 1.5]}}}, "in_rev-vdW-DF2": {"apart": {"CO*": "C to 1 Al", "C*": "C to 3 Al and 2 Ni", "O*": "O to 2 Al and 1 Ni"}, "along_the_path": {"before": {"eV_against_the_top_on_the_structures_mesh": 0.0, "parting_C1–O2_Å": 1.45, "bonded": "C to 3 Al and 3 Ni; O to 1 Al and 1 Ni"}, "top": {"eV_against_the_top_on_the_structures_mesh": 0.0, "parting_C1–O2_Å": 1.47, "bonded": "C to 3 Al and 3 Ni; O to 1 Al and 1 Ni"}, "after": {"eV_against_the_top_on_the_structures_mesh": -1.78, "parting_C1–O2_Å": 2.76, "bonded": "C to 2 Al and 4 Ni; O to 2 Al"}}, "at_the_top": {"bonds_to_the_slab_Å": {"C1–Ni(s)": [1.93, 2.1, 2.15], "C1–Al(s)": [2.02, 2.37, 2.46], "O2–Al(s)": [1.84], "O2–Ni(s)": [2.02]}, "own_bonds_Å": {"C1–O2": 1.47}, "bader_charge_e": -1.9, "bader_charges_e": {"C1": -0.74, "O2": -1.16}, "work_function_eV": {"the_layer_alone": 5.56, "with_it": 5.52}, "wavenumbers_cm-1": "153 268 410 507 554 716", "to_the_nearest_spectators_Å": ["O2–C(l) 2.85", "O2–C(l) 2.98", "C1–C(l) 3.13"], "structure_Å": "C1 0.00 0.00 -0.04; O2 -0.85 -0.33 1.11; Al(s) 1.29 0.22 -2.12; Ni(s) -1.13 0.26 -1.85; Al(s) -0.69 1.89 -0.07; Al(s) -2.17 -0.96 -0.02; Ni(s) 1.67 1.24 0.29; Ni(s) 1.03 -1.07 1.19; C(l) -1.24 -3.11 1.63; C(l) -3.10 1.54 1.67; C(l) 1.82 1.47 2.05"}}, "notes": ["In RPBE the reactant lies above the free molecule at this structure, so barriers and rates from that state mean little there."], "doubts": ["Some of these results are doubtful; see the notes after them."], "notes_on_the_results": {"doubts": ["C*, with the layer, moves an atom of the slab by about 1.54 Å, so it doesn't simply lie on the face as that was cut.", "O*, with the layer, moves an atom of the slab by about 0.77 Å, so it doesn't simply lie on the face as that was cut.", "On a rigid slab the saddle has no imaginary mode, so its lowest one is left out of the rates.", "The top, with the layer, moves an atom of the slab by about 1.58 Å, so it doesn't simply lie on the face as that was cut."]}, "run_times": ["a search for a fragment's layers with the learned potential PET-MAD (104 atoms): 2,151 s on 16 vCPUs (AMD EPYC).", "anneals by molecular dynamics, and relaxations with a learned potential, and not DFT (80 atoms): 96 s on one shared H100.", "relaxations with a learned potential, and not DFT (80 atoms): 1 s on one shared H100.", "rev-vdW-DF2 relaxation of a slab in our DFT code, 5 runs (80 atoms): 65 to 118 s each on 16 vCPUs (AMD EPYC).", "rev-vdW-DF2 single point on a slab in our DFT code, with a search for lower electronic states, 3 runs (80 to 82 atoms): 16 to 153 s each on 16 vCPUs (AMD EPYC).", "a search for a fragment's poses with the learned potential PET-MAD (66 atoms): 128 s on 16 vCPUs (AMD EPYC).", "a search for a step's saddles with the learned potential PET-MAD, 2 runs (66 to 82 atoms): 477 to 1,692 s each on 16 vCPUs (AMD EPYC).", "a search for a fragment's poses among spectators with the learned potential PET-MAD (82 atoms): 341 s on 16 vCPUs (Intel Xeon).", "rev-vdW-DF2 search for a saddle and its ends in our DFT code, with the learned potential PET-MAD choosing the steps (82 atoms): 1,364 s on 16 vCPUs (AMD EPYC).", "r²SCAN+rVV10 single point on a slab in our DFT code, with a search for lower electronic states, 2 runs (80 to 82 atoms): 77 to 128 s each on 16 vCPUs (AMD EPYC, Intel Xeon).", "optB88-vdW single point on a slab in our DFT code, with a search for lower electronic states, 2 runs (80 to 82 atoms): 29 to 71 s each on 16 vCPUs (AMD EPYC, Intel Xeon).", "RPBE single point on a slab in our DFT code, with a search for lower electronic states, 2 runs (80 to 82 atoms): 20 to 60 s each on 16 vCPUs (AMD EPYC, Intel Xeon).", "rev-vdW-DF2 force constants of an adsorbate by finite differences in our DFT code (82 atoms): 150 s on 16 vCPUs (AMD EPYC)."]}